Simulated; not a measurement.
{"formula": "Ba2Nb2O7", "space_group": "Cmc2_1", "property": "point defect", "of": {"defect": "interstitial O"}, "method": {"name": "r²SCAN supercell at one k-point, searched from several starting structures in PBEsol, relaxed in VASP, given its energies by single points in our DFT code, corrected for its size, and set against HSE06's band edges", "program": "VASP 6.6.1 for the supercells' structures, with our DFT code for their energies, our DFT code for the band edges and the permittivity, and pydefect 0.10.1 for the correction", "known_error": "This sort of defect wasn't checked systematically, but donors' levels deeper than 0.1 eV were 0.4 eV from measured ones on average, and anion vacancies' 0.6 eV; formation energies were 0.5 eV off for Schottky and Frenkel pairs, nearly all in halides, and a like calculation of neutral oxygen vacancies was 0.8 eV off. All those tests but the oxygen vacancies' had VASP's energies for the supercells, and not our DFT code's. The cells weren't relaxed again in our DFT code, which would usually change the energies only slightly. A capture's relaxation and emission peak are more sensitive to that."}, "notes": ["Charges from +4 to −2 were calculated, in a supercell of 88 atoms whose images lie 10.0 Å apart. There, at one mean-value k-point, away from Γ, VASP relaxed 23 defect structures with PBEsol, and then, with r²SCAN, the best at each charge that the defect held. A relaxation stops, often at its first step in the second functional, once it is predicted to gain under 4 meV more in the first or 8 meV in the second, and that gain is counted. One that runs out of steps may have up to 50 meV left. The size correction (after Kumagai and Oba) uses a static permittivity of 25 to 195 by axis.", "The remaining notes are on the crystal's structure and ground state.", "In a wide-gap oxide of Ti, V, Nb, Ta, Mo or W, the gap in r²SCAN is typically 0 to 15% below the measured edge of absorption, by our tests."], "caution": "Some of these results are doubtful; see the notes after them.", "structure": {"cell": {"a": 4.018, "b": 27.277, "c": 6.019}, "sites": [["Ba", "4a", 0, 0.0514, 0], ["Ba", "4a", 0, 0.2008, 0.4276], ["Nb", "4a", 0, 0.3364, 0.451], ["Nb", "4a", 0, 0.4389, 0.9934], ["O", "4a", 0, 0.0531, 0.5242], ["O", "4a", 0, 0.1527, 0.9833], ["O", "4a", 0, 0.2873, 0.6632], ["O", "4a", 0, 0.2968, 0.2116], ["O", "4a", 0, 0.3906, 0.7828], ["O", "4a", 0, 0.403, 0.2788], ["O", "4a", 0, 0.4941, 0.7899]], "relaxed_in": "r²SCAN", "starting_structure": "a guess, made by putting other elements into another crystal's structure, and relaxing or resizing it with learned potentials"}, "values": {"host_band_gap_eV": 4.26, "stable_charges": null, "transition_levels": [{"charges": "+3/+2", "above_valence_band_eV": null, "below_conduction_band_eV": null}, {"charges": "+2/+1", "above_valence_band_eV": null, "below_conduction_band_eV": null}, {"charges": "+1/0", "above_valence_band_eV": 1.5, "below_conduction_band_eV": 2.76}, {"charges": "0/-2", "above_valence_band_eV": 2.1, "below_conduction_band_eV": 2.16}], "formation_energy_with_fermi_level_at_valence_band_top_eV": {"+3": -1.56, "+2": null, "+1": 1.01, "0": 2.51, "-1": 4.71, "-2": 6.7}, "formation_energy_with_fermi_level_in_mid_gap_eV": 2.44, "growth_for_these_energies": {"favours_the_defect": "most", "chemical_potentials_from_elements_at_0_K_eV": {"O": -1.1}, "in_equilibrium_with": ["the phases into which the crystal would decompose, in its place", "O₂ gas at 1000 K and 1 bar"]}, "opposite_growth": {"chemical_potentials_from_elements_at_0_K_eV": {"O": -3.8}, "in_equilibrium_with": ["the phases into which the crystal would decompose, in its place", "solid BaNb₂O₆ from the Materials Project", "solid Ba₅Nb₄O₁₅ from the Materials Project", "solid Ba₉Nb₁₀O₃₀ from the Materials Project"], "adds_to_formation_energy_eV": 2.7}, "unpaired_electrons": {"+3": 1, "+2": 0, "+1": 1, "0": 0, "-2": 0}}, "ground_state": {"method": "r²SCAN", "program": "our DFT code", "energy_above_hull_meV_per_atom": 10, "magnetic_order": "none"}, "notes_on_the_results": {"notes": ["Aligned by the mean electrostatic potential, HSE06's valence-band top lies 0.73 eV below r²SCAN's, and its conduction-band bottom 0.30 eV above r²SCAN's, whose gap is 3.23 eV with the supercell's settings. Unless it is said below, a deep level stays put while those edges move, so its depth changes by that edge's shift.", "The formation energies and levels are from single points in our DFT code with r²SCAN, at the same k-point, on the structures that VASP relaxed: the perfect cell's and the defect's at charges of +4, +3, +2, +1, 0, −1 and −2. The elements' energies are our DFT code's too, as the chemical potentials are. The structures, the spins, the orbitals that decide which states count and the relaxation that follows a capture are VASP's. So are r²SCAN's own gap and band edges above, and the energy by which the perfect crystal traps a carrier, which therefore compares only roughly with the energies here.", "The level (0/−2) takes more than one electron at once (negative U), and there the charge −1 lies 0.10 eV higher.", "At a charge of −2, it has 2 Nb at 1.91 to 2.25 Å, 1 O at 2.31 Å and 2 Ba at 2.66 Å. At a charge of 0, it has 1 O at 1.50 Å. At a charge of +1, with one unpaired electron and 88% of the atoms' spin on two O, it has 1 O at 1.34 Å. At a charge of +3, with one unpaired electron and 74% of the atoms' spin on two O, it has 2 O at 1.35 to 1.40 Å, and one Ba atom has moved 1.0 Å away from it. At a charge of +4, it has 2 O at 1.35 to 1.38 Å, and one Ba atom has moved 1.0 Å away from it.", "These energies put the crystal 10 meV per atom above its competing phases of other formulas, which is within the functional's error, so it is taken as level with them, which narrows the chemical potentials' range or fixes them. From its element at 0 K, whatever else that would form, it costs 1.10 eV less.", "No figures are given for its capture of a hole at a charge of −1, since its two charges' structures may be different orientations of the defect.", "At a charge of +4, but for the move of the valence-band top to HSE06's, holes are bound hardly more deeply than in the perfect crystal, if at all, and may lie on the host. So that charge isn't counted. The closed shell at a charge of +2 came out unstable beside a stable open one, from whose structure it wasn't started. So a lower form or spin of it may have been missed, and its energy and levels aren't settled. Whether a charge more positive than +3 is stable isn't known, since that turns on an energy that this method can't give.", "These numbers aren't settled, and are only for information. The charges that came out stable are +4, +3, +1, 0 and −2. With the Fermi level at the valence-band top, the formation energy came out at −1.92 eV at a charge of +4 and −0.17 eV at +2. Counted from the valence-band top, the runs put the level (+4/+3) at 0.36 eV and the level (+3/+1) at 1.28 eV.", "O₂ is taken as no richer than at 1000 K and 1 bar, and all else is at 0 K. With the Fermi level less than 0.52 eV above the valence-band top, or less than 0.91 eV below the conduction-band bottom, its energy is below zero, so it would form until it had pushed the Fermi level back.", "Its structure at a charge of +2 isn't described here, and may differ by bonds that are broken or made. Each charge's spin was chosen at a k-point that splits degenerate levels, and in PBEsol unless another came close there, so a higher one may be the true one. Only its likeliest places were calculated, so a lower one may have been missed. Only the nearest neighbours are listed, so longer bonds may be left out. In such a compound of Nb, HSE06's gap may be too wide as well as too narrow, and the levels' depths err with it. The edges' error also passes into the formation energies of charged states, and of those with a shallow or localised carrier."]}, "run_times": {"this_property": ["Our DFT code, r²SCAN single point (22 atoms, 40 k-points): 19 s on 4 vCPUs (AMD EPYC).", "Our DFT code, HSE06 single point (22 atoms, 36 k-points): 82 s on 16 vCPUs (AMD EPYC).", "Our DFT code, r²SCAN single point with band energies (22 atoms, 100 k-points, bands at 4 k-points): 35 s on 4 vCPUs (AMD EPYC).", "Our DFT code, r²SCAN DFPT Γ-point phonons, permittivity and Born charges with their ground state (22 atoms, 40 k-points, further k-points of its own for the field's response): 1.8 min on 16 vCPUs (AMD EPYC).", "Our DFT code, r²SCAN DFPT Γ-point phonons with their ground state (22 atoms, 120 k-points): 3.3 min on 16 vCPUs (AMD EPYC).", "pydefect, finite-size charge corrections, 27 runs: 2 to 4 s each on 4 vCPUs (AMD EPYC), summing to 85 s.", "Our DFT code, r²SCAN single point, 8 runs (1 k-point): from 23 s (88 atoms) to 2.3 min (89 atoms, spin-polarised, charged cell) on 4 vCPUs (Intel Xeon), summing to 11 min.", "Its runs, timed or not, include those on the perfect crystal, and any on an element, but not those behind its hull of competing phases."]}}